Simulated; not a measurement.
{"title": "A matched pair for the selective deposition of HfO₂: Hf(OiPr)₄, with no inhibitor, on Co(0001) and on SiO₂", "precursor": "Hf(OiPr)₄ [tetraisopropoxohafnium]", "series": ["Selective deposition: Hf(OiPr)₄ [tetraisopropoxohafnium], with no inhibitor, on two surfaces. The first is each member in turn, and the second is amorphous SiO₂ with 4.1 OH per nm²", "Selective deposition: each precursor, with no inhibitor, on two surfaces. The first is bare Co(0001), and the second is amorphous SiO₂ with 4.1 OH per nm²"], "method": "Plane-wave PAW DFT, on periodic slabs. Learned potentials quenched any glass and proposed the poses and paths, and r²SCAN+rVV10 refined the lowest, so it gives the structures, bond lengths and charges. The other functionals' energies are single points on those structures, with hybrids only where the slab has a gap. A lower pose or path may exist, and only a few sorts of first reaction were searched.", "known_errors": "Such calculations failed our test of whether they predict a measured selectivity. A kinetic rule, which we fixed beforehand, turned their energies into a call of growth on one surface, on the other, or with no selectivity. It was right for 22 of 50 published cases (44%), where always saying “no selectivity” is right for 25. Of the 25 selective cases it got 6 and had 3 backwards, and it called 9 of the other 25 selective. Where all the functionals agreed it was right for 19 of 38. On 24 further cases it got 11, as does that same guess. This tests the slabs, the energies and that rule together, and says nothing of any one energy's accuracy. The simpler comparisons of rates that are given here weren't tested themselves, and neither they nor the methods' agreement should be read as a forecast of whether or where a film grows. Each surface is one small, ideal patch, which is taken to stay as it is. A rate is that of the most reactive site that was found, however scarce, so a face with few such sites can seem as reactive as one with many. Steps, grain boundaries, dirt, later reactions, the precursor's decomposition in the gas and the growth of nuclei are left out, so a ratio of first steps' rates isn't a film's selectivity. This method's transition states missed our check against measurements: r²SCAN+rVV10 put 18 of 19, mostly of small molecules on silicon and metals, lower against the gas than experiments do, and was off by 0.38 eV on average (76% of their mean size, or 3.7 decades in a rate at 250 °C), and rev-vdW-DF2 by 0.30 eV (59%). A second check judged r²SCAN+rVV10's mean errors by pass marks that we fixed beforehand. Its measurements are mostly of small molecules, and its desorptions mostly of weakly bound ones, near 200 K. The 55 free-energy barriers to desorption from metals were 22% off, mostly too high, which passes, but is no better than guessing one value for all (rev-vdW-DF2 was 30% off, mostly too low, and misses). Without Au and Ag r²SCAN+rVV10's error is 32%, which would miss. The 31 on bare oxides and graphite were 18% off, which passes (rev-vdW-DF2 was 29% off, and misses). The 20 prefactors of desorption were 1.5 decades off, mostly too high, which only just passes, but is no better than guessing one value for all. The 16 free-energy barriers to a first reaction on metals were 26% off, mostly too low, which misses (rev-vdW-DF2 was 26% off, mostly too low, and misses). The 14 free-energy barriers to a layer's decomposition on metals were 51% off, mostly too high, which misses, and is no better than guessing one value for all (rev-vdW-DF2 was 50% off, and misses). The worst was four times too high, in a perfect layer that left its fragments no free site, and 3 more layers gave no value. The 10 chances that a precursor reacts at a collision were 4.2 decades off, too high in 8, which misses, and is no better than guessing one value for all (rev-vdW-DF2 was 4.0 decades off, too high in 8, and misses). About half of those references are our estimates from the dose that saturates a face, whereas the calculation is for its best site. The 12 chances that H₂ or CH₄ reacts at a collision with a metal were 1.6 decades off, too high in 12, which passes (rev-vdW-DF2 was 1.0 decades off, too high in 10, and passes). The 43 full layers' densities were 27% off, which misses. On metals the outcome was right for 42 of 43 molecules that react on heating, and 18 of 27 that leave whole, which misses. Another 5 of its slowest cases hadn't ended. No rate was checked for a precursor of Mo, Ru or Hf, on a native oxide, or for any precursor on a layer. The SiO₂ slab isn't in its lowest form. The values here count from the slab as it was prepared, unless they say otherwise.", "definitions": "Energies are electronic ones, in eV, with no zero-point term. A binding energy, a top and a reaction energy count from the surface and the molecule apart, and are negative where they lie lower. A reaction's top is its highest saddle, or what stands in for one, and its products may lie higher still. Its barrier is that top above the whole molecule's bound state, as it's given. No barrier was searched between that state and the gas or a path's start, so the desorption barrier is taken as the binding's size. A reaction's values are those of the site where its path was followed, and its product may lie lower at another. A table of the fastest reaction's rates takes each method's own fastest at each temperature. A star marks what is bound to the surface, and ·H a molecule or ligand that has taken up a hydrogen.", "rates": {"about": "Rates are by transition-state theory, from each named method's energies on r²SCAN+rVV10's structures, with a value for each temperature. The spread is the range of the methods' logarithms. rev-vdW-DF2 and optB88-vdW are close kin, so their agreement shows little. Gases are ideal, with their translation, rigid rotation, symmetry number and spin. Calculated vibrations are r²SCAN+rVV10's harmonic ones, of the whole molecule and of the surface's light atoms that it engages. A small imaginary one counts as real, and any under 50 cm⁻¹ is raised to that. Estimated vibrations come from a rule of ours, which turns a gas's rigid motions into soft vibrations and is fitted to calculated ones, so their prefactors are only typical ones. On 919 calculated states, most of them outside that fit, it misses the free energy's thermal part by 12% on average (about 13-fold in a rate at 280 °C), and by far more with bulky ligands, so it's shifted to match a like calculated state where there is one. Every site is taken to cover 0.2 nm², to match the calculated one, to ignore its neighbours and to trap each molecule that strikes it while it's empty. Desorption follows from that by detailed balance. “At once” marks a constant over kT/h, about 10¹³ s⁻¹, where this theory fails and no spread is given. A reaction's rate is how fast an unreacted site is converted for good, if that were its only reaction. A product can fall back until its by-product leaves, or until a further step uses it up, which is assumed to take a second. Only the time that a site spends unreacted is counted, so a rate can exceed that step's. An H atom that splits off an arriving molecule on a metal is assumed not to return. The rate includes the wait for a molecule, so it can't exceed the collisions, and methods that all reach that limit may still differ on the barrier. Tunnelling, other conformers and a weakly bound molecule's free gliding are left out, so the spread isn't the whole error. These are single steps on an ideal face, and not rates of growth.", "celsius": [150, 250, 350], "pressures_Pa": {"precursor": 10}}, "surfaces": {"Co(0001)": {"is": "bare Co(0001)", "work_function_eV": {"r²SCAN+rVV10": 5.1}}, "SiO₂": {"is": "amorphous SiO₂ with 4.1 OH per nm²", "note": "This is one patch of 1.5 nm² of one glass, whose sites differ from each other and from other patches'. It has strained small rings, and hollows about 5 Å deep.", "slab's_band_edges_from_the_vacuum_eV": {"r²SCAN+rVV10": {"highest_filled": -8.15, "lowest_empty": -1.93}, "HSE06-D3(BJ)": {"highest_filled": -9.09, "lowest_empty": -1.75}}}}, "precursor_on_the_clean_surfaces": {"Co(0001)": {"cell": "1.47 nm², 112 atoms before the gas, 3×3 k-points and 540 eV", "whole_molecule": {"held_by": "3 bonds between its Hf and the face's Co and 4 bonds between its O and the face's Co", "shortest_distances_Å": {"its Hf to the face's Co": 2.56, "its O to the face's Co": 2.1}, "its_most_stretched_bond": "Hf–O, by 14%", "bader_charge_of_the_bound_molecule_e": -0.18, "binding_energy_eV": {"r²SCAN+rVV10": -2.63, "rev-vdW-DF2": -1.96, "optB88-vdW": -2.24, "spread": "0.67 eV (25%)"}, "vibrations": "calculated", "desorption": {"log10_prefactor_per_second_at_250_C": 21.7, "log10_rate_constant_per_second": {"r²SCAN+rVV10": [-9.1, -3.2, 0.8], "rev-vdW-DF2": [-1.1, 3.3, 6.2], "optB88-vdW": [-4.5, 0.5, 3.9], "spread": [8.0, 6.5, 5.4]}}}, "fastest_reaction_by_r²SCAN+rVV10_at_250_C": {"equation": "Hf(OiPr)₄ → C₁₂H₂₇HfO₄* + H*, by C–H scission", "doubts": ["Some of these results are doubtful; see the notes after them."], "sort": "scission of one of its C–H bonds", "lengths_at_its_top_Å": {"C–H, parting": 1.59}, "bader_charge_of_the_gas's_atoms_at_its_end_e": -0.07, "reaction_energy_eV": {"r²SCAN+rVV10": -2.15, "rev-vdW-DF2": -1.56, "optB88-vdW": -1.8, "spread": "0.59 eV (27%)"}, "vibrations": "calculated and estimated", "log10_prefactor_per_second_at_250_C": 13.3, "notes_on_the_results": {"doubts": ["By r²SCAN+rVV10 at 250 °C its H could return within a second, so its rate holds only if that H is carried off."]}}, "other_reactions": [{"equation": "Hf(OiPr)₄ → Hf(OiPr)₃* + OiPr*", "doubts": ["Some of these results are doubtful; see the notes after them."], "r²SCAN+rVV10": {"reaction_energy_eV": -2.78}, "notes_on_the_results": {"doubts": ["At 250 °C its product mostly falls back.", "Its reaction energy is that of a lower form of the product, to which no way was calculated."]}}]}, "SiO₂": {"cell": "1.45 nm², 101 atoms before the gas, 1×1 k-points and 540 eV", "whole_molecule": {"held_by": "1 bond between its Hf and the face's O and 2 hydrogen bonds between its O and the face's H", "shortest_distances_Å": {"its Hf to the face's O": 2.4, "its O to the face's H": 1.46}, "its_most_stretched_bond": "Hf–O, by 5%", "bader_charge_of_the_bound_molecule_e": 0.12, "binding_energy_eV": {"r²SCAN+rVV10": -1.68, "rev-vdW-DF2": -1.48, "optB88-vdW": -1.9, "HSE06-D3(BJ)": -1.7, "ωB97M-V": -1.64, "spread": "0.42 eV (25%)"}, "vibrations": "calculated", "desorption": {"log10_prefactor_per_second_at_250_C": 21.3, "log10_rate_constant_per_second": {"r²SCAN+rVV10": [1.7, 5.5, 8.0], "rev-vdW-DF2": [4.1, 7.4, 9.6], "optB88-vdW": [-0.9, 3.3, 6.2], "HSE06-D3(BJ)": [1.5, 5.3, 7.8], "ωB97M-V": [2.2, 5.8, 8.3], "spread": [5.0, 4.1, 3.4]}}}, "fastest_reaction_by_r²SCAN+rVV10_at_250_C": {"equation": "O–H* + Hf(OiPr)₄ → O–Hf(OiPr)₃* + iPrOH", "doubts": ["Some of these results are doubtful; see the notes after them."], "sort": "exchange of its OiPr with the face's O–H", "lengths_at_its_top_Å": {"O–H, parting": 1.12, "H–O, forming": 1.31, "Hf–O, forming": 2.34}, "reaction_energy_with_the_by_product_in_the_gas_eV": {"r²SCAN+rVV10": -1.2, "rev-vdW-DF2": -1.12, "optB88-vdW": -1.41, "HSE06-D3(BJ)": -1.34, "ωB97M-V": -1.22, "spread": "0.29 eV (24%)"}, "desorption_barrier_of_the_by_product_eV": {"r²SCAN+rVV10": 0.94, "rev-vdW-DF2": 0.81, "optB88-vdW": 1.0, "HSE06-D3(BJ)": 0.83, "ωB97M-V": 0.94, "spread": "0.19 eV (20%)"}, "vibrations": "calculated", "log10_prefactor_per_second_at_250_C": 12.2, "notes_on_the_results": {"doubts": ["Another proposed path, which might be lower, came to nothing in DFT."]}}}}, "comparison": {"about": "These are calculated steps on ideal slabs, and no forecast of whether or where a film grows, even where the methods agree. A rule that we built on such steps called 22 of 50 published cases of selective deposition rightly (44%), where always saying “no selectivity” gets 25. What follows comes from the same states as the rates above. The precursor's uptake is how often an empty site gains it for at least a second. Where the bound molecule stays that long, every collision is assumed to count, less any that a calculated saddle before that state turns back. Otherwise it's the collisions times the chance of its likeliest reaction that leaves its central atom there. It has a range where a product can fall back or carry that atom off, or where the whole molecule, if it ignored its neighbours, would fill most sites but leaves within a second, as the further step that uses that state up takes a second or no time. Where r²SCAN+rVV10 has a by-product leave within that second, its calculated exit is the further step, and gives no range.", "log10_of_the_precursor's_uptake_on_Co(0001)_over_that_on_SiO₂": {"r²SCAN+rVV10": [0.0, 0.0, 0.0], "rev-vdW-DF2": [0.0, 0.0, 0.1], "optB88-vdW": [0.0, 0.0, 0.0], "spread": [0.0, 0.0, 0.1]}, "at_250_C": "By r²SCAN+rVV10, on Co(0001) the precursor binds by 2.6 eV and stays, and is assumed to be taken up at every collision, which is an upper limit, as any barrier on its way in is left out. On SiO₂ the precursor is taken up by reacting (O–H* + Hf(OiPr)₄ → O–Hf(OiPr)₃* + iPrOH), at about 10^4 s⁻¹. Its calculated uptake is within tenfold on the two by all 3 methods. It's over 1 s⁻¹ on both by all 3 methods."}, "run_times": {"about": "Measured hours of all the calculations that this pair draws on, most of which other records share. A card is a GPU.", "programs": ["dft", "dft", "PET-MAD-S 1.6.0", "PET-OMat-S 1.0.0", "simple-dftd3 1.7"], "r²SCAN+rVV10": {"core_hours": 4598.46}, "rev-vdW-DF2": {"core_hours": 92.8}, "optB88-vdW": {"core_hours": 117.04}, "HSE06-D3(BJ)": {"core_hours": 0.1, "card_hours": 0.03}, "ωB97M-V": {"core_hours": 0.24, "card_hours": 0.08}, "searches, and other runs": {"core_hours": 349.49, "card_hours": 0.05}}}